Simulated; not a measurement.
{"formula": "Cu6Zn3Sn3Se4S8", "space_group": "Cm", "property": "surface energy and band edges", "of": {"face": "(0 0 1)", "terminations": ["half a plane of Cu, with SeS at 1.35 Å beneath it as cut", "half a plane of Cu, with 2 S at 1.20 Å, ZnSn at 2.63 Å and 2 Se at 4.20 Å beneath it as cut"]}, "method": {"name": "r²SCAN on a slab", "program": "dft"}, "notes": ["The cut leaves half of one plane on each side, and a face that ends in a whole plane can have very different values.", "The cut breaks 9.9 Cu–S (2.29 Å) and 3.3 Cu–Se (2.44 Å) bonds per nm², for the two new faces together.", "The slab's two sides differ, so its energy and stress are their means, and any pair of numbers is in the order of the terminations.", "The slab is bare and stoichiometric. A learned potential (PET-OMat) chose its cut.", "The values leave out spin–orbit coupling.", "The remaining notes are on the crystal's structure and ground state.", "r²SCAN puts Cu's and Ag's filled d levels too high, so such a compound's gap is typically 0.6 to 1.1 eV too narrow, and can close."], "caution": "Some of these results are doubtful; see the notes after them.", "values": {"mean_surface_energy_J_per_m2": null, "ionisation_energy_eV": null, "electron_affinity_eV": null}, "structure": {"cell": {"a": 7.799, "b": 7.742, "c": 17.033, "beta": 103.3}, "sites": [["Cu", "4b", 0, 0.2345, 0], ["Cu", "4b", 0.1628, 0.2498, 0.3289], ["Cu", "4b", 0.3354, 0.2361, 0.6698], ["Zn", "2a", 0.1785, 0, 0.8422], ["Zn", "2a", 0.507, 0, 0.5133], ["Zn", "2a", 0.8412, 0, 0.1723], ["Sn", "2a", 0.0023, 0, 0.5086], ["Sn", "2a", 0.3323, 0, 0.1702], ["Sn", "2a", 0.6662, 0, 0.8401], ["Se", "2a", 0.2189, 0, 0.4168], ["Se", "2a", 0.5495, 0, 0.0791], ["Se", "2a", 0.695, 0, 0.4161], ["Se", "2a", 0.8852, 0, 0.7499], ["S", "2a", 0.0335, 0, 0.084], ["S", "2a", 0.3686, 0, 0.7529], ["S", "4b", 0.0493, 0.2551, 0.5973], ["S", "4b", 0.2141, 0.2437, 0.9275], ["S", "4b", 0.3772, 0.2565, 0.2578]], "relaxed_in": "r²SCAN", "starting_structure": "a calculated one from the Materials Project", "slab": {"atoms": 48, "thickness_A": 33.2, "surface_cell": {"a": 5.49, "b": 5.49, "gamma": 90.4}}}, "ground_state": {"method": "r²SCAN", "program": "dft", "energy_above_hull_meV_per_atom": 18, "magnetic_order": "none"}, "notes_on_the_results": {"notes": ["As cut, the slab seems to have an electric field inside, from a polar cut or from charge that passes between its sides, and it wasn't relaxed. Another termination of this face needn't have one. Such a field tilts a slab's levels, and makes its energy depend on its thickness. So its figures are unreliable, and none is given as a value.", "The remaining notes are on the crystal's structure and ground state.", "The ground state's band edges weren't searched for again with spin–orbit coupling, so its gap with that may be too wide."], "on_the_method": {"known_error": "None applies, since it gives no value."}}, "run_times": {"this_property": ["The learned potential PET-OMat, first guess at the structure, which DFT may not use (24 atoms): 11 s on 4 vCPUs (AMD EPYC).", "The learned potential PET-OMat, screening and relaxations of candidate slabs, 7 runs: from 64 s (at most 128 atoms, 1 face) to 5.0 min (at most 128 atoms, 15 faces) on 16 vCPUs (AMD EPYC), summing to 15 min.", "r²SCAN single point, 42 runs: from 31 s (24 atoms, 72 k-points) to 12 min (120 atoms, 28 k-points, cell with vacuum) on 16 vCPUs (AMD EPYC), summing to 3.0 h.", "r²SCAN relaxation in a fixed cell, 12 runs (cell with vacuum): from 95 s (72 atoms, 6 k-points, 5 steps) to 18 min (120 atoms, 15 k-points, 6 steps) on 16 vCPUs, summing to 72 min.", "HSE06 single point with band energies (24 atoms, 48 k-points, bands at 1 k-point): 65 s on 32 vCPUs (AMD EPYC).", "HSE06 single point (24 atoms, 48 k-points): 5.1 min on 32 vCPUs (AMD EPYC).", "HSE06 single point with band energies (24 atoms, 48 k-points, bands at 5 k-points): 2.1 min on 32 vCPUs (AMD EPYC).", "r²SCAN single point with band energies (24 atoms, 48 k-points, bands at 1 k-point): 22 s on 16 vCPUs (AMD EPYC).", "HSE06 single point, 4 runs (72 atoms, cell with vacuum): from 15 min (6 k-points) to 18 min (9 k-points) on 16 vCPUs (AMD EPYC), summing to 65 min.", "Together these used 93 vCPU-hours.", "These runs were for 9 cuts of its faces together."]}}